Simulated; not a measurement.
{"formula": "SrAs2O6", "space_group": "P-31m", "property": "electronic permittivity and Born charges", "method": {"name": "HSE06 perturbation theory, with the ions held, on the structure from r²SCAN", "program": "dft", "known_error": "In our tests of HSE06 on 19 crystals without moments, the electronic permittivity was typically 2% from the measured one, and at worst 35% too low."}, "notes": ["The indices and the reflectance, at normal incidence, hold well below the gap and above the vibrations, and the polarisability is by Clausius and Mossotti's relation. A single permittivity is a mean over directions, and the single index and the reflectance follow from the mean electronic permittivity. The principal indices are listed lowest first, and the birefringence is their spread.", "Tensors have x along a and y in the plane of a and b, and a Born tensor is that of the atom at its site's listed position, with a row for each direction of the field.", "The structure's stability wasn't tested in HSE06.", "The remaining notes are on the crystal's structure and ground state.", "The gap in r²SCAN is typically 20 to 30% too narrow, by our tests."], "values": {"electronic_permittivity": 3.15, "refractive_index": 1.78, "principal_refractive_indices": [1.676, 1.823, 1.823], "birefringence": 0.147, "reflectance_below_the_gap": 0.078, "electronic_polarisability_Å3_per_formula_unit": 11.2, "electronic_permittivity_tensor": [[3.33, 0, 0], [0, 3.33, 0], [0, 0, 2.81]], "born_charges_e": [{"site": "Sr", "mean": 2.68, "tensor": [[2.35, 0, 0], [0, 2.35, 0], [0, 0, 3.33]]}, {"site": "As", "mean": 4.23, "tensor": [[4.94, 0, 0], [0, 4.94, 0], [0, 0, 2.8]]}, {"site": "O", "mean": -1.85, "tensor": [[-1.61, 0, -0.35], [0, -2.46, 0], [-0.39, 0, -1.49]]}]}, "structure": {"cell": {"a": 4.871, "c": 5.461}, "sites": [["Sr", "1a", 0, 0, 0], ["As", "2d", "1/3", "2/3", 0.5], ["O", "6k", 0.3829, 0, 0.31]], "relaxed_in": "r²SCAN", "starting_structure": "a calculated one from the Materials Project"}, "ground_state": {"method": "r²SCAN", "program": "dft", "energy_above_hull_meV_per_atom": 0, "magnetic_order": "none"}, "run_times": {"this_property": ["HSE06 single point (9 atoms, 3×3×3 k-mesh): 7 s on 16 vCPUs (AMD EPYC).", "HSE06 DFPT permittivity and Born charges with their ground state (9 atoms, 3×3×3 k-mesh, 4×4×4 k-mesh for the field's response in a reduced basis, 3×3×3 k-mesh for the exact exchange in that response): 4.8 min on 16 vCPUs (AMD EPYC).", "Together these used 79 vCPU-minutes."]}}